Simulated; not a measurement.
{"formula": "Fr2RbGdF6", "space_group": "Fm-3m", "property": "Mössbauer parameters", "of": {"nucleus": "155Gd"}, "method": {"name": "r²SCAN", "program": "dft", "known_error": "In our tests its isomer shifts missed 17 measured ones by 0.02 mm/s on average, of a range of 0.7."}, "notes": ["The parameters are for atoms at rest. Velocities are for the γ ray of 86.5 keV.", "The isomer shift is against a source in SmPd₃, from the density at the nucleus by a straight line that is fitted to the measured shifts of 17 sites. Thirteen of those sites are in closely related silicides, and none is in an oxide.", "The values leave out spin–orbit coupling.", "The remaining notes are on the crystal's structure and ground state.", "Nearly all the compounds of Fr from which the hull is built are copies of like elements' compounds, so a missing competing phase is likelier than usual.", "The gap of a halide in r²SCAN is typically 25 to 35% too narrow, by our tests.", "With spin–orbit coupling a gap in r²SCAN is usually too narrow, so it needn't be nearer the real one than the gap without.", "r²SCAN can choose the wrong magnetic order, or give one to a crystal that really has none."], "caution": "The crystal's structure or ground state is in some doubt; see the notes after the results.", "values": {"sites": {"Gd": {"isomer_shift_mm_per_s": 0.53, "quadrupole_coupling_mm_per_s": 0}}}, "structure": {"cell": {"a": 9.783}, "sites": [["Fr", "8c", 0.25, 0.25, 0.25], ["Rb", "4a", 0, 0, 0], ["Gd", "4b", 0.5, 0.5, 0.5], ["F", "24e", 0.2739, 0, 0]], "relaxed_in": "r²SCAN", "starting_structure": "a guess, made by putting other elements into another crystal's structure, with its cell estimated from like compounds, by learned potentials and a fit to DFT's volumes"}, "ground_state": {"method": "r²SCAN", "program": "dft", "energy_above_hull_meV_per_atom": 0, "magnetic_order": "ferromagnetic", "kind_of_order_is_decided_in_this_method": false}, "notes_on_the_results": {"notes": ["No hyperfine field is given, since in our tests at Eu and Gd its contact part was 3 to 8 times the whole measured field.", "The remaining notes are on the crystal's structure and ground state.", "The magnetic order is undecided, since the lowest states are too close to rank with confidence.", "The gap depends on the order: in r²SCAN and on the same k-points, another state, with opposed spins and no net moment, has a gap that is 0.07 eV wider."]}, "run_times": {"this_property": ["r²SCAN single point with electric field gradients (10 atoms, 6×6×6 k-mesh, spin-polarised): 38 s on 4 vCPUs (Intel Xeon)."]}}